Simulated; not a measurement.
{"formula": "ZnSb", "space_group": "Pbca", "property": "the elastic constants, and the bulk, shear and Young's moduli", "method": {"name": "small strains, starting from the crystal as relaxed in r²SCAN", "program": "VASP 6.6.1", "run_in": "r²SCAN", "as_run": ["VASP strained the relaxed crystal, in r²SCAN."], "in_general": "The cell is strained slightly along each independent direction, its atoms are relaxed, and the elastic constants are read from the stresses, in the ground state's own method and magnetic order. The moduli are Hill's means for a dense polycrystal at 0 K. They say how a perfect crystal gives at first, and nothing of when it yields or breaks. Our DFT code, VASP or ABINIT gives the forces and stresses, and our own scripts fit the constants to them. Outside our DFT code they also relax the atoms, and they correct VASP's stress for its cutoff."}, "notes": ["VASP strained the relaxed crystal, in r²SCAN."], "structure": {"cell": {"a": 6.22, "b": 7.74, "c": 8.14}, "sites": [["Zn", "8c", 0.0364, 0.1044, 0.1265], ["Sb", "8c", 0.1413, 0.5831, 0.891]], "relaxed_in": "r²SCAN", "starting_structure": "a measured one from the Crystallography Open Database"}, "values": {"bulk_modulus_in_GPa": 56, "shear_modulus_in_GPa": 35, "Young's_modulus_in_GPa": 87}, "notes_on_the_results": {"notes": ["Elastic constants in GPa (atoms relaxed under strains of about 1%, x along a and y in the plane of a and b): C₁₁ = 99.2, C₁₂ = 33.4, C₁₃ = 33.8, C₂₂ = 112, C₂₃ = 29.5, C₃₃ = 104, C₄₄ = 23.0, C₅₅ = 47.2, C₆₆ = 37.6.", "A polycrystal, by Hill's mean: bulk modulus 56.4 GPa, shear modulus 35.1 GPa, Young's modulus 87.2 GPa, Poisson's ratio 0.24."]}, "run_times": {"this_calculation": ["The learned potential PET-OMat, finite-difference Hessian to precondition DFT's relaxation, 6 runs (16 atoms): 11 to 13 s each on 4 vCPUs (Intel Xeon), summing to 72 s.", "VASP, r²SCAN relaxation in a fixed cell for the elastic constants, 6 runs (16 atoms, 560 k-points): from 55 min (3 steps) to 2.7 h (7 steps) on 32 vCPUs, summing to 11 h.", "Together these used 349 vCPU-hours."]}}